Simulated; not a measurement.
{"molecule": "TiCl3(OSiMe3)", "what": "How trichloro(trimethylsiloxo)titanium ionises, takes up an electron and breaks into ions, in the gas", "formula": "C3H9Cl3OSiTi", "ligands": {"OSiMe3": "trimethylsiloxo"}, "about": "Each species is calculated as one molecule in vacuum, in its lowest form found. Molecules are chosen to fill series, and some have never been made.", "series": ["The ions of MCl3(OSiMe3), in the gas", "The ions of TiCl3X, in the gas", "Ions by the loss of Cl from MCl3(OSiMe3), in the gas", "Ions by the loss of Cl from TiCl3X, in the gas", "Ions by the loss of OSiMe3 from MCl3(OSiMe3), in the gas", "Ions by the loss of X from TiCl3X, in the gas"], "method": {"program": "PySCF 2.15.1, with density fitting. Our own code converges most of its orbitals, by direct minimisation, moves the atoms, and does some of its sums in a faster order.", "structures": "Relaxed in ωB97X-D3(BJ) and def2-TZVP (def2-SVP on C and H past 12 atoms), with core potentials beyond Kr, and with diffuse s and p functions for an anion. Differences of its forces gave the harmonic vibrations. Hirshfeld's charges and spins rest on spherical, spin-restricted Hartree–Fock atoms in their ground configurations, with fractional fillings.", "search": "A neutral's shapes, conformers and spins were searched with the learned potential OrbMol-v2, and then with DFT. Each ion was relaxed in its likely spins, first in def2-SVP, from the neutral's structure, from forms that the potential proposed and, with up to 8 atoms, from stretched and bent ones. It's the lowest form that any start reached, even if its bonds changed. Other isomers weren't searched for, and may lie lower.", "energies": "Differences of single points on those structures, with all electrons and scalar relativity (X2C), in x2c-TZVPPall with diffuse s, p and d functions (on H, x2c-TZVPall with a diffuse s). Each electronic state is the lowest found in ωB97X-D3(BJ), and the other methods start from it. Open shells are unrestricted, and so is a singlet where that was found to lower it. The main method is ωB97M-V, whose VV10 term is added after convergence, and B2GP-PLYP is a double hybrid. Each species has the spin that is lowest in ωB97M-V, unless all three other functionals put another lower. PBE0, and r²SCAN more so, tend to spread a hole or an extra electron too widely, which makes such ions too stable. An anion counts only if it holds its electron, in ωB97M-V and at its own structure, since the energy of one that doesn't depends on the basis.", "shared_terms": "Every method's value includes the same spin–orbit shift, from two-component X2C with Boettger's screening, in a split-valence basis, with 30% exact and 70% non-collinear Slater exchange, whose spin part is scaled where a transition metal's spin would otherwise change. In tests that scaling itself lowered a state by up to 0.14 eV (2% of an ionisation energy), and which states had it isn't recorded. The shift can also miss much of a degenerate level's lowering, which matters most in small radicals of heavy metals. Adiabatic values and thresholds are for 0 K, with the same unscaled zero-point energies. Vertical ones have none. An affinity is positive where the anion lies below the neutral.", "neutrals_whose_search_was_refined_in_PBE0-D3(BJ)_in_dft": ["TiCl3(OSiMe3)", "TiCl3", "OSiMe3"]}, "checks_against_measurements": ["On 24 measured vertical ionisation energies of transition metals' compounds (d⁰ and d¹⁰ halides and oxides, metallocenes and two carbonyls), ωB97M-V is off by a mean of 0.22 eV (2.3%), which passes the limit of 5% that was set beforehand, as do its trends. It had no case like this one, so this counts as unchecked.", "On 23 measured adiabatic ionisation energies of transition metals' compounds (small oxides, carbonyls, Cp compounds and three monofluorides), ωB97M-V is off by a mean of 0.22 eV (2.9%), which passes the limit of 5% that was set beforehand, as do its trends. It had no case like this one, so this counts as unchecked.", "On 36 measured adiabatic electron affinities of transition metals' compounds (mostly oxides and carbonyls, with only two halides), ωB97M-V is off by a mean of 0.20 eV (9.8%), which passes the limit of 12% that was set beforehand, as do its trends. It had no case like this one, so this counts as unchecked.", "On 14 measured vertical detachment energies (two thirds of them of metal halides' closed-shell anions), ωB97M-V is off by a mean of 0.13 eV (2.7%), but that is too few to judge. It gave no value for 1 more. Its mean signed error is -2.0%, and its largest is 0.22 eV. Its differences between related molecules are 17% off, and 5 of the 5 that are clearly not zero have the right sign. The other methods' mean errors are PBE0-D3(BJ) 11.1% on 14, r²SCAN-D4 15.0% on 14, B2GP-PLYP-D3(BJ) 5.4% on 14, CCSD(T) 1.2% on 14.", "On 16 measured thresholds of dissociative ionisation (of halomethanes, three hydrides and three carbonyls), ωB97M-V is off by a mean of 0.25 eV (2.1%), which passes the limit of 3% that was set beforehand, as do its trends. It had no case like this one, so this counts as unchecked.", "Vertical affinities and the other thresholds have no check of their own."], "check_of_the_search": "120 of these molecules, of up to 25 atoms, were drawn at random and calculated again from other starts, with twice the search. Of 63 main-group ones, 59 kept their ionisation energies and adiabatic affinity within 0.05 eV (about 0.5% of an ionisation energy), and in 1 a value changed by over 0.2 eV or only one search found the ion. Of 57 with a transition metal, 54 kept their ionisation energies and adiabatic affinity within 0.05 eV (about 0.5% of an ionisation energy), and in none a value changed by over 0.2 eV or only one search found the ion.", "check_in_a_second_code": "Psi4 1.11 repeated ωB97M-V's single points for 56 small molecules drawn at random, from its own first guess and with no search for the electronic state. Of 99 adiabatic ionisation energies and affinities, 88 agree within 0.02 eV (about 0.2% of an ionisation energy, or 1% of an affinity), and 9 differ by over 0.1 eV. In 8 of those Psi4's total energies are the higher, as they would be if it stopped in a higher state. The median difference is 0.3 meV. ", "doubts": ["For 53 smaller compounds of Ti(IV), ωB97M-V's adiabatic affinities were a median 0.24 eV (14%) above CCSD(T)'s, its covalent bond energies 0.31 eV (8%) below, and its thresholds of attachment 0.37 eV (15%) below. The double hybrid's medians were within about 0.1 eV.", "Some of these results are doubtful; see the notes after them."], "ionisation": {"vertical_ionisation_energy": {"eV": {"ωB97M-V": 10.77, "PBE0-D3(BJ)": 10.31, "r²SCAN-D4": 9.95, "B2GP-PLYP-D3(BJ)": 10.77}, "agreement": "They agree on its sign, and span 0.82 eV (8% of ωB97M-V's).", "of_which_eV": {"spin–orbit": -0.01}}, "adiabatic_ionisation_energy": {"eV": {"ωB97M-V": 9.68, "PBE0-D3(BJ)": 9.52, "r²SCAN-D4": 9.39, "B2GP-PLYP-D3(BJ)": 9.64}, "agreement": "They agree on its sign, and span 0.29 eV (3% of ωB97M-V's).", "of_which_eV": {"zero-point": -0.08, "spin–orbit": 0.0}}, "the_ion's_relaxation_from_the_neutral's_structure_in_ωB97M-V_eV": -1.02, "the_orbital_that_is_emptied_in_ωB97M-V": {"percent_on": {"C 2p": 51, "O 2p": 19, "Cl 3p": 9, "Si 3p": 9, "H 1s": 6}, "rms_radius_Å": 2.2, "without_that_electron_it_is_a": "doublet"}}, "attachment": {"vertical_electron_affinity": {"eV": {"ωB97M-V": 1.77, "PBE0-D3(BJ)": 1.56, "r²SCAN-D4": 1.19, "B2GP-PLYP-D3(BJ)": 1.38}, "agreement": "They agree on its sign, and span 0.58 eV (33% of ωB97M-V's).", "of_which_eV": {"spin–orbit": 0.0}}, "adiabatic_electron_affinity": {"eV": {"ωB97M-V": 2.54, "PBE0-D3(BJ)": 2.26, "r²SCAN-D4": 1.9, "B2GP-PLYP-D3(BJ)": 2.12}, "agreement": "They agree on its sign, and span 0.64 eV (25% of ωB97M-V's).", "of_which_eV": {"zero-point": 0.04, "spin–orbit": 0.0}}, "anion's_vertical_detachment_energy": {"eV": {"ωB97M-V": 3.18, "PBE0-D3(BJ)": 2.88, "r²SCAN-D4": 2.41, "B2GP-PLYP-D3(BJ)": 2.69}, "agreement": "They agree on its sign, and span 0.77 eV (24% of ωB97M-V's).", "of_which_eV": {"spin–orbit": 0.0}}, "the_ion's_relaxation_from_the_neutral's_structure_in_ωB97M-V_eV": -0.73, "the_extra_electron's_orbital_in_the_relaxed_anion_in_ωB97M-V": {"percent_on": {"Ti 3d": 73, "Cl 3p": 16, "beyond the free atoms' filled and partly filled shells": 9}, "rms_radius_Å": 1.3, "without_that_electron_it_is_a": "singlet"}}, "breaking": {"a_threshold_is": "The least energy that an electron has to bring, for two parts at rest in their lowest forms. An ion can appear later than that, since no barrier or rate of breaking is calculated, and attachment happens only at the molecule's resonances, which aren't calculated either. A negative threshold means that the step gives out energy. To break a bond into neutrals or an ion pair, an electron usually has to excite the molecule first, which can take several eV more than the energy given. Only the breaks that are listed were calculated, and another, such as one within a ligand or the loss of H2 or HX, may need less.", "breaks": [{"parts": [{"species": "TiCl2(OSiMe3)", "name": "dichloro(trimethylsiloxo)titanium", "spins": {"TiCl2(OSiMe3)": "doublet", "TiCl2(OSiMe3)⁺": "singlet", "TiCl2(OSiMe3)⁻": "triplet"}, "in_ωB97M-V_eV": {"adiabatic ionisation energy, to TiCl2(OSiMe3)⁺ (rearranged)": 7.74, "adiabatic electron affinity": 1.55}, "notes": ["TiCl2(OSiMe3)⁺ has 1 new Ti–C contact at a bonding distance (2.21 Å) and 1 new Ti–Si contact at a bonding distance (2.61 Å).", "In the search's def2-SVP, the lowest form with the neutral's bonds is a singlet 0.4 eV higher, which may not be a minimum."]}, {"species": "Cl", "name": "chlorine atom", "spins": {"Cl": "doublet", "Cl⁺": "triplet", "Cl⁻": "singlet"}, "in_ωB97M-V_eV": {"adiabatic ionisation energy": 12.99, "adiabatic electron affinity": 3.59}}], "thresholds": [{"bond dissociation energy at 0 K": "TiCl3(OSiMe3) → TiCl2(OSiMe3) + Cl", "eV": {"ωB97M-V": 3.81, "PBE0-D3(BJ)": 3.97, "r²SCAN-D4": 4.29, "B2GP-PLYP-D3(BJ)": 4.16}, "agreement": "They agree on its sign, and span 0.48 eV (13% of ωB97M-V's).", "of_which_eV": {"zero-point": -0.06, "spin–orbit": -0.04}}, {"dissociative ionisation": "e⁻ + TiCl3(OSiMe3) → TiCl2(OSiMe3)⁺ (rearranged) + Cl + 2 e⁻", "eV": {"ωB97M-V": 11.55, "PBE0-D3(BJ)": 11.46, "r²SCAN-D4": 11.54, "B2GP-PLYP-D3(BJ)": 11.53}, "agreement": "They agree on its sign, and span 0.09 eV (1% of ωB97M-V's).", "of_which_eV": {"zero-point": -0.04, "spin–orbit": -0.04}, "dissociation_energy_of_TiCl3(OSiMe3)⁺_into_these_in_ωB97M-V_eV": 1.87}, {"dissociative ionisation": "e⁻ + TiCl3(OSiMe3) → TiCl2(OSiMe3) + Cl⁺ + 2 e⁻", "eV": {"ωB97M-V": 16.79, "PBE0-D3(BJ)": 16.94, "r²SCAN-D4": 17.32, "B2GP-PLYP-D3(BJ)": 17.04}, "agreement": "They agree on its sign, and span 0.53 eV (3% of ωB97M-V's).", "of_which_eV": {"zero-point": -0.06, "spin–orbit": -0.01}, "dissociation_energy_of_TiCl3(OSiMe3)⁺_into_these_in_ωB97M-V_eV": 7.11}, {"dissociative attachment": "e⁻ + TiCl3(OSiMe3) → TiCl2(OSiMe3)⁻ + Cl", "eV": {"ωB97M-V": 2.26, "PBE0-D3(BJ)": 2.53, "r²SCAN-D4": 3.01, "B2GP-PLYP-D3(BJ)": 2.76}, "agreement": "They agree on its sign, and span 0.75 eV (33% of ωB97M-V's).", "of_which_eV": {"zero-point": -0.1, "spin–orbit": -0.04}, "dissociation_energy_of_TiCl3(OSiMe3)⁻_into_these_in_ωB97M-V_eV": 4.8}, {"dissociative attachment": "e⁻ + TiCl3(OSiMe3) → TiCl2(OSiMe3) + Cl⁻", "eV": {"ωB97M-V": 0.22, "PBE0-D3(BJ)": 0.45, "r²SCAN-D4": 0.72, "B2GP-PLYP-D3(BJ)": 0.65}, "agreement": "They agree on its sign, and span 0.50 eV (227% of ωB97M-V's).", "of_which_eV": {"zero-point": -0.06, "spin–orbit": 0.0}, "dissociation_energy_of_TiCl3(OSiMe3)⁻_into_these_in_ωB97M-V_eV": 2.76}, {"ion pair": "e⁻ + TiCl3(OSiMe3) → TiCl2(OSiMe3)⁺ (rearranged) + Cl⁻ + e⁻", "eV": {"ωB97M-V": 7.96, "PBE0-D3(BJ)": 7.94, "r²SCAN-D4": 7.97, "B2GP-PLYP-D3(BJ)": 8.02}, "agreement": "They agree on its sign, and span 0.08 eV (1% of ωB97M-V's).", "of_which_eV": {"zero-point": -0.04, "spin–orbit": 0.0}}]}, {"parts": [{"species": "TiCl3", "name": "titanium trichloride", "spins": {"TiCl3": "doublet", "TiCl3⁺": "singlet", "TiCl3⁻": "triplet"}, "in_ωB97M-V_eV": {"adiabatic ionisation energy": 9.18, "adiabatic electron affinity": 2.18}}, {"species": "OSiMe3", "name": "trimethylsiloxyl radical", "spins": {"OSiMe3": "doublet", "OSiMe3⁺": "singlet", "OSiMe3⁻": "singlet"}, "in_ωB97M-V_eV": {"adiabatic ionisation energy, to OSiMe3⁺ (rearranged)": 5.95, "adiabatic electron affinity": 2.89}, "notes": ["OSiMe3⁺ has 1 stretched or broken Si–C bond (2.78 Å) and 1 new C–O contact at a bonding distance (1.45 Å).", "In the search's def2-SVP, the lowest form with the neutral's bonds is a triplet 3.8 eV higher, which may not be a minimum."]}], "thresholds": [{"bond dissociation energy at 0 K": "TiCl3(OSiMe3) → TiCl3 + OSiMe3", "eV": {"ωB97M-V": 4.62, "PBE0-D3(BJ)": 4.69, "r²SCAN-D4": 4.93, "B2GP-PLYP-D3(BJ)": 5.12}, "agreement": "They agree on its sign, and span 0.50 eV (11% of ωB97M-V's).", "of_which_eV": {"zero-point": -0.1, "spin–orbit": 0.0}}, {"dissociative ionisation": "e⁻ + TiCl3(OSiMe3) → TiCl3⁺ + OSiMe3 + 2 e⁻", "eV": {"ωB97M-V": 13.79, "PBE0-D3(BJ)": 13.66, "r²SCAN-D4": 13.6, "B2GP-PLYP-D3(BJ)": 13.87}, "agreement": "They agree on its sign, and span 0.27 eV (2% of ωB97M-V's).", "of_which_eV": {"zero-point": -0.08, "spin–orbit": 0.0}, "dissociation_energy_of_TiCl3(OSiMe3)⁺_into_these_in_ωB97M-V_eV": 4.11}, {"dissociative ionisation": "e⁻ + TiCl3(OSiMe3) → TiCl3 + OSiMe3⁺ (rearranged) + 2 e⁻", "eV": {"ωB97M-V": 10.57, "PBE0-D3(BJ)": 10.72, "r²SCAN-D4": 11.07, "B2GP-PLYP-D3(BJ)": 11.01}, "agreement": "They agree on its sign, and span 0.50 eV (5% of ωB97M-V's).", "of_which_eV": {"zero-point": 0.0, "spin–orbit": 0.0}, "dissociation_energy_of_TiCl3(OSiMe3)⁺_into_these_in_ωB97M-V_eV": 0.88}, {"dissociative attachment": "e⁻ + TiCl3(OSiMe3) → TiCl3⁻ + OSiMe3", "eV": {"ωB97M-V": 2.44, "PBE0-D3(BJ)": 2.65, "r²SCAN-D4": 3.09, "B2GP-PLYP-D3(BJ)": 3.12}, "agreement": "They agree on its sign, and span 0.68 eV (28% of ωB97M-V's).", "of_which_eV": {"zero-point": -0.12, "spin–orbit": 0.0}, "dissociation_energy_of_TiCl3(OSiMe3)⁻_into_these_in_ωB97M-V_eV": 4.98}, {"dissociative attachment": "e⁻ + TiCl3(OSiMe3) → TiCl3 + OSiMe3⁻", "eV": {"ωB97M-V": 1.72, "PBE0-D3(BJ)": 1.95, "r²SCAN-D4": 2.16, "B2GP-PLYP-D3(BJ)": 2.15}, "agreement": "They agree on its sign, and span 0.44 eV (26% of ωB97M-V's).", "of_which_eV": {"zero-point": -0.12, "spin–orbit": 0.0}, "dissociation_energy_of_TiCl3(OSiMe3)⁻_into_these_in_ωB97M-V_eV": 4.26}, {"ion pair": "e⁻ + TiCl3(OSiMe3) → TiCl3⁻ + OSiMe3⁺ (rearranged) + e⁻", "eV": {"ωB97M-V": 8.39, "PBE0-D3(BJ)": 8.69, "r²SCAN-D4": 9.23, "B2GP-PLYP-D3(BJ)": 9.01}, "agreement": "They agree on its sign, and span 0.84 eV (10% of ωB97M-V's).", "of_which_eV": {"zero-point": -0.03, "spin–orbit": 0.0}}]}], "notes": ["In ωB97M-V the lowest dissociative ionisation here is e⁻ + TiCl3(OSiMe3) → TiCl3 + OSiMe3⁺ (rearranged) + 2 e⁻, at 10.57 eV. It's the lowest in the other methods too.", "Of the thresholds given, the lowest whose ion keeps its own bonds is e⁻ + TiCl3(OSiMe3) → TiCl3⁺ + OSiMe3 + 2 e⁻, at 13.79 eV.", "In ωB97M-V the lowest dissociative attachment here is e⁻ + TiCl3(OSiMe3) → TiCl2(OSiMe3) + Cl⁻, at 0.22 eV. It's the lowest in the other methods too."]}, "structures": [{"species": "TiCl3(OSiMe3)", "spin": "singlet", "in_ωB97X-D3(BJ)": {"parts": [{"part": "Ti", "count": 1, "Hirshfeld_charge_e": 0.49}, {"part": "Cl", "count": 3, "distances_Å": {"Ti–Cl": 2.188}, "Hirshfeld_charge_e": -0.14}, {"part": "OSiMe3", "count": 1, "distances_Å": {"Ti–O": 1.722}, "Hirshfeld_charge_e": -0.05}], "angles_degrees": {"Cl–Ti–Cl": [109, 111], "Cl–Ti–O": [107, 108, 110]}, "zero_point_energy_eV": 3.289, "atoms_Å": "Ti 0.000 0.000 0.000; Cl 1.722 -0.940 0.968; Cl -0.128 2.123 0.495; Cl 0.138 -0.303 -2.161; C -1.095 -3.543 -0.218; Si -1.976 -2.377 0.932; C -3.808 -2.339 0.632; C -1.549 -2.694 2.711; O -1.401 -0.822 0.575; H -1.440 -4.577 -0.061; H -0.008 -3.518 -0.046; H -1.282 -3.276 -1.270; H -4.255 -3.323 0.850; H -4.297 -1.591 1.275; H -4.030 -2.090 -0.417; H -0.462 -2.622 2.868; H -1.872 -3.703 3.014; H -2.042 -1.964 3.372"}}, {"species": "TiCl3(OSiMe3)⁺", "spin": "doublet", "⟨S²⟩_in_ωB97M-V": 0.75, "starts_relaxed": {"by the learned potential": 24, "by DFT": 3}, "in_ωB97X-D3(BJ)": {"parts": [{"part": "Ti", "count": 1, "Hirshfeld_charge_e": 0.53, "Hirshfeld_spin": 0.0}, {"part": "Cl", "count": 2, "distances_Å": {"Ti–Cl": 2.139}, "Hirshfeld_charge_e": -0.05, "Hirshfeld_spin": 0.0}, {"part": "Cl", "count": 1, "distances_Å": {"Ti–Cl": 2.165}, "Hirshfeld_charge_e": -0.09, "Hirshfeld_spin": 0.0}, {"part": "OSiMe3", "count": 1, "distances_Å": {"Ti–O": 1.819}, "Hirshfeld_charge_e": 0.68, "Hirshfeld_spin": 0.99}], "angles_degrees": {"Cl–Ti–Cl": [110, 112, 113], "Cl–Ti–O": [104, 107, 111]}, "zero_point_energy_eV": 3.214, "atoms_Å": "Ti 0.000 0.000 0.000; Cl 1.914 -0.279 0.911; Cl -1.279 -1.710 0.218; Cl -1.010 1.763 0.749; C -0.523 2.898 -2.875; Si -0.698 0.712 -3.064; C -2.511 0.505 -2.876; C 0.127 0.461 -4.681; O 0.179 0.303 -1.784; H -0.932 2.977 -1.859; H -1.162 3.203 -3.713; H 0.561 3.007 -2.995; H -2.877 0.928 -1.929; H -3.062 0.949 -3.718; H -2.715 -0.582 -2.862; H 0.093 -0.623 -4.893; H 1.182 0.770 -4.657; H -0.401 0.985 -5.492"}}, {"species": "TiCl3(OSiMe3)⁻", "spin": "doublet", "⟨S²⟩_in_ωB97M-V": 0.75, "starts_relaxed": {"by the learned potential": 24, "by DFT": 3}, "in_ωB97X-D3(BJ)": {"parts": [{"part": "Ti", "count": 1, "Hirshfeld_charge_e": 0.35, "Hirshfeld_spin": 0.89}, {"part": "Cl", "count": 2, "distances_Å": {"Ti–Cl": 2.315}, "Hirshfeld_charge_e": -0.34, "Hirshfeld_spin": 0.04}, {"part": "Cl", "count": 1, "distances_Å": {"Ti–Cl": 2.304}, "Hirshfeld_charge_e": -0.33, "Hirshfeld_spin": 0.02}, {"part": "OSiMe3", "count": 1, "distances_Å": {"Ti–O": 1.83}, "Hirshfeld_charge_e": -0.36, "Hirshfeld_spin": 0.01}], "angles_degrees": {"Cl–Ti–Cl": [108, 109], "Cl–Ti–O": [102, 108, 120]}, "zero_point_energy_eV": 3.247, "atoms_Å": "Ti 0.000 0.000 0.000; Cl -1.272 -1.890 0.415; Cl -1.387 1.855 0.177; Cl 1.668 0.148 1.582; C -0.325 2.062 -3.634; Si -0.397 0.248 -3.173; C -2.182 -0.282 -2.994; C 0.419 -0.769 -4.525; O 0.428 0.007 -1.780; H -0.768 2.663 -2.824; H -0.879 2.264 -4.566; H 0.718 2.390 -3.773; H -2.679 0.319 -2.216; H -2.732 -0.158 -3.942; H -2.244 -1.338 -2.685; H 0.390 -1.841 -4.269; H 1.476 -0.478 -4.647; H -0.090 -0.632 -5.494"}}], "notes_on_the_results": {"doubts": ["ωB97M-V lies 0.30 eV outside the other functionals' range for e⁻ + TiCl3(OSiMe3) → TiCl3⁻ + OSiMe3⁺ (rearranged) + e⁻, so the main value is unsure. In smaller compounds of transition metals where it did so, CCSD(T) usually lay towards the others."]}, "run_times": ["ωB97X-D3(BJ) relaxations of a neutral species, with its vibrations, and its single points in four functionals and with spin–orbit coupling, and its ions at that structure, its Hartree–Fock orbitals and its dipole in small fields, in PySCF, 2 runs (17 to 18 atoms): 1,844 to 2,418 s each on 8 vCPUs (AMD EPYC).", "search over the ions' shapes, conformers and spins, with the learned potential OrbMol-v2, 4 runs (4 to 18 atoms): 21 to 112 s each on 4 vCPUs (AMD EPYC).", "ωB97X-D3(BJ) relaxations of a cation, with its vibrations, and its single points in four functionals and with spin–orbit coupling, in PySCF, 2 runs (17 to 18 atoms): 1,255 to 3,423 s each on 8 vCPUs (AMD EPYC, Intel Xeon).", "ωB97X-D3(BJ) relaxations of an anion, with its vibrations, and its single points in four functionals and with spin–orbit coupling, in PySCF, 2 runs (17 to 18 atoms): 2,876 to 3,343 s each on 8 vCPUs (AMD EPYC, Intel Xeon).", "search over shapes, conformers and spins, with the learned potential OrbMol-v2 (17 atoms): 27 s on 4 vCPUs (Intel Xeon).", "ωB97X-D3(BJ) relaxations of a neutral species, with its vibrations, and its single points in four functionals and with spin–orbit coupling, and its ions at that structure, its Hartree–Fock orbitals and its dipole in small fields, in PySCF, 3 runs (1 to 14 atoms): 20 to 1,105 s each on 4 vCPUs (AMD EPYC).", "ωB97X-D3(BJ) relaxations of a cation, with its vibrations, and its single points in four functionals and with spin–orbit coupling, in PySCF, 3 runs (1 to 14 atoms): 14 to 594 s each on 4 vCPUs (AMD EPYC).", "ωB97X-D3(BJ) relaxations of an anion, with its vibrations, and its single points in four functionals and with spin–orbit coupling, in PySCF, 3 runs (1 to 14 atoms): 13 to 838 s each on 4 vCPUs (AMD EPYC)."]}